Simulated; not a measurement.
{"formula": "Cs2TaNiS4", "space_group": "Fddd", "property": "band gap", "method": {"name": "HSE06, without phonons or spin–orbit coupling, but for the values that name the coupling", "program": "dft", "known_error": "In our tests on 44 magnetic insulators of 3d metals, HSE06 missed the measured gap, mostly an edge of absorption, by 0.7 eV on average, and was usually too wide."}, "notes": ["HSE06's band edges were sought on its k-mesh, at points where the ground state's bands lie at or near their edges, and where its own levels pointed to a narrower gap. So a place that symmetry doesn't fix is usually taken from those bands, and is only rough.", "HSE06 can open a false gap in a magnetic chalcogenide, pnictide or intermetallic compound of V, Cr, Fe, Co or Ni that is really a metal, or make a real gap far too wide: in one of our tests three times the measured one.", "Excitations within a partly filled d shell can absorb light far below this gap.", "That is with the moments along c, and is only an estimate, since a magnet's band edges may be other states in the two methods.", "Coordinates of k are in the reciprocal axes of the conventional cell.", "The remaining notes are on the crystal's structure and ground state.", "r²SCAN's large moments can open a gap in a chalcogenide or pnictide of Fe, Co or Ni that is really a metal, as FeSe is, though a real gap may also be over twice as wide.", "r²SCAN+rVV10 can choose the wrong magnetic order, or give one to a crystal that really has none."], "values": {"band_gap_eV": 2.58, "gap_type": "direct", "valence_top_at": "near k = (0.45, 1, 0)", "conduction_bottom_at": "near k = (0.45, 1, 0)", "least_direct_gap_eV": 2.58, "band_gap_with_spin_orbit_eV": 2.58, "sizes_of_the_largest_moments_within_atomic_spheres_μB": {"Ni": 0.9}}, "structure": {"origin_choice": 2, "cell": {"a": 5.574, "b": 14.12, "c": 24.028}, "sites": [["Cs", "16g", 0.125, 0.125, 0.3005], ["Ni", "8a", 0.125, 0.125, 0.125], ["Ta", "8b", 0.125, 0.125, 0.625], ["S", "32h", 0.1235, 0.2806, 0.4259]], "relaxed_in": "r²SCAN+rVV10", "starting_structure": "a calculated one from the Alexandria database"}, "ground_state": {"method": "r²SCAN+rVV10", "program": "dft", "energy_above_hull_meV_per_atom": 9, "band_gap_eV": 0.7, "band_gap_with_spin_orbit_eV": 0.69, "magnetic_order": "antiferromagnetic"}, "notes_on_the_results": {"notes": ["The valence bands are as high at a point near k = (0.57, 0, 0), to within 0.01 eV.", "Spin–orbit coupling doesn't change the gap in r²SCAN+rVV10 on this structure, and so is taken not to change HSE06's."]}, "run_times": {"this_property": ["HSE06 single point with band energies (16 atoms, 24 k-points, bands at 5 k-points, spin-polarised): 5.2 min on 16 vCPUs (Intel Xeon)."]}}